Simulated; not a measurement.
{"formula": "K3Fe5F15", "space_group": "Pbam", "property": "relaxed structure and formation energy", "method": {"name": "r²SCAN+U (U = 2.5 eV on Fe)", "program": "dft", "known_error": "On oxides and halides with a U in our tests, it missed measured formation enthalpies by 0.03 eV per atom and volumes by 1% on average. Its competing phases and elements may have used any of our builds. Put on one zero, their energies agreed within 0.13 meV per atom in nine of ten, but about one magnetic run in fifty ended in another state."}, "notes": ["The hull is built from a list of measured and predicted phases of these elements, in the same method. Most of those were relaxed by a learned potential and then loosely by DFT, which in a few left the potential's cell as it was.", "The energies of the metals with a U, and of O₂, F₂ and Cl₂, each have a shift that is fitted to measured formation enthalpies.", "In our tests on fluorides of Cr and Co, the method favoured the metal's higher valence by about 0.2 eV per metal atom, which bears on the energy above the hull.", "The states at the Fermi level are averaged over about 0.1 eV.", "A label such as K1 counts that element's sites, in the structure's order.", "The formation energy is relative to bcc K, Fe's fitted energy and F₂'s fitted energy.", "r²SCAN+U can choose the wrong magnetic order, or give one to a crystal that really has none.", "With a U, an order of the d orbitals can distort a crystal far more than it really does."], "caution": "Some of these results are doubtful; see the notes after them.", "values": {"formation_energy_eV_per_atom": -2.749, "energy_above_hull_meV_per_atom": 5, "band_gap_eV": 0.0, "states_at_fermi_level_per_eV_per_atom": 0.35, "unenhanced_sommerfeld_coefficient_mJ_per_K2_per_mol_of_atoms": 0.83, "density_g_per_cm3": 3.51, "volume_Å3_per_atom": 14.03, "magnetic_order": "ferrimagnetic", "kind_of_order_is_decided_in_this_method": true, "net_moment_μB_per_formula_unit": 0.18, "dimensions_of_bonding": 3, "is_polar": false, "nearest_neighbours_Å": {"Fe–F": 1.92, "K–F": 2.71}, "neighbours": {"K1": "12 F at 2.71 to 2.90 Å [KF₁₂ cuboctahedron]", "K2": "12 F at 2.75 to 3.41 Å [2 more F at 3.67 to 3.69 Å]", "Fe1 and Fe5": "6 F at 1.92 to 1.96 Å [FeF₆ octahedron, angles 85 to 95°]", "Fe2 and Fe3": "6 F at 1.95 to 2.05 Å [FeF₆ octahedron, angles 83 to 96°]", "Fe4 and Fe6": "6 F at 1.99 to 2.16 Å [FeF₆ octahedron, angles 83 to 105°]", "F1, F9 and F13": "2 Fe at 1.93 to 2.13 Å (170 to 180° apart) and 2 K at 2.77 to 3.06 Å", "F2, F4 and F7": "2 Fe at 1.92 to 2.09 Å (154 to 170° apart) and 2 K at 2.71 to 2.86 Å", "F3 and F8": "2 Fe at 1.96 to 2.16 Å (174 to 177° apart) and 4 K at 2.90 to 3.14 Å", "F5, F6, F10 and F11": "2 Fe at 1.93 to 2.15 Å (134 to 137° apart) and 2 K at 2.75 to 2.91 Å", "F12": "2 Fe at 1.94 and 2.04 Å (177° apart) and 3 K (1 at 2.82, 1 at 3.25 and 1 at 3.41 Å)"}, "shortest_distances_of_other_pairs_Å": {"K–Fe": 3.49, "Fe–Fe": 3.71, "K–K": 3.92}, "lowest_mixture_of_other_formulas": [{"formula": "K4Fe3F12", "space_group": "R-3m", "share_of_atoms": 0.413, "formation_energy_eV_per_atom": -2.869}, {"formula": "FeF2", "space_group": "P4_2/mnm", "share_of_atoms": 0.326, "formation_energy_eV_per_atom": -2.537, "structure_is_from": "the Materials Project"}, {"formula": "KFeF4", "space_group": "Cmcm", "share_of_atoms": 0.261, "formation_energy_eV_per_atom": -2.843, "structure_is_from": "the Materials Project"}], "energy_above_that_mixture_meV_per_atom": 5}, "measured": ["Measured on K3Fe5F15 (Pba2): volume 13.96 Å³/atom (diffraction)."], "structure": {"cell": {"a": 12.637, "b": 12.838, "c": 7.958}, "sites": [["K", "4e", 0, 0, 0.2463], ["K", "8i", 0.1533, 0.3164, 0.2495], ["Fe", "2c", 0, 0.5, 0], ["Fe", "2d", 0, 0.5, 0.5], ["Fe", "4g", 0.0812, 0.7902, 0], ["Fe", "4g", 0.2147, 0.078, 0], ["Fe", "4h", 0.0794, 0.7906, 0.5], ["Fe", "4h", 0.2166, 0.0755, 0.5], ["F", "4f", 0, 0.5, 0.2422], ["F", "4g", 0.0058, 0.6512, 0], ["F", "4g", 0.0646, 0.1541, 0], ["F", "4g", 0.1331, 0.9362, 0], ["F", "4g", 0.1519, 0.4826, 0], ["F", "4g", 0.2234, 0.7316, 0], ["F", "4h", 0.0067, 0.6593, 0.5], ["F", "4h", 0.0634, 0.1492, 0.5], ["F", "4h", 0.1326, 0.9317, 0.5], ["F", "4h", 0.1537, 0.4781, 0.5], ["F", "4h", 0.22, 0.7307, 0.5], ["F", "8i", 0.078, 0.7942, 0.2559], ["F", "8i", 0.2054, 0.0836, 0.2513]], "relaxed_in": "r²SCAN+U (U = 2.5 eV on Fe)", "before_relaxation": {"source": "a calculated one from the Materials Project", "space_group": "Pba2", "cell": {"a": 12.977, "b": 13.028, "c": 4.023}, "sites": [["K", "2a", 0, 0, 0], ["K", "4c", 0.1763, 0.3233, 0.0006], ["Fe", "2b", 0, 0.5, 0.529], ["Fe", "4c", 0.0765, 0.7863, 0.5111], ["Fe", "4c", 0.2128, 0.0759, 0.5107], ["F", "2b", 0, 0.5, 0.0261], ["F", "4c", 0.0087, 0.3523, 0.5238], ["F", "4c", 0.0722, 0.1415, 0.5053], ["F", "4c", 0.0747, 0.7916, 0.0112], ["F", "4c", 0.146, 0.9358, 0.5039], ["F", "4c", 0.1508, 0.4953, 0.5217], ["F", "4c", 0.211, 0.0743, 0.0104], ["F", "4c", 0.2259, 0.7181, 0.5106]]}}, "notes_on_the_results": {"notes": ["DFT reaches this structure both by itself and after a learned potential has taken the relaxation's first steps. No distortion of lower symmetry was looked for, except any that an order of spins or orbitals brings, so the crystal may be unstable against one.", "The crystal's relaxation began in space group Pba2 with 46 atoms in the primitive cell, and didn't keep that symmetry.", "Through its 6 F, each Fe shares corners with 6 Fe (Fe–F–Fe 134 to 180°). That count leaves out K.", "Another structure of this formula, one from the Materials Project in space group P4/mbm, lies 7 meV per atom above the crystal.", "Occupations of the d shells' natural orbitals, out of 1 for each spin, with U = 2.5 eV on Fe: Fe2, majority 1.00 × 3, 0.99 × 2 and minority 0.79, 0.12, 0.08, 0.04 × 2; Fe1, majority 0.99 × 5 and minority 0.21, 0.18, 0.11, 0.08, 0.07; Fe6, majority 1.00 × 3, 0.99 × 2 and minority 0.99, 0.10, 0.06, 0.03 × 2; Fe4, majority 1.00 × 3, 0.99 × 2 and minority 0.99, 0.09, 0.06, 0.03 × 2. Other sites are left out.", "The electrons with a U may settle in several states, and this is the lowest that a search found in this cell. The orbitals with a U have less symmetry than the starting structure, and the atoms were free to follow.", "Any gap is under 0.05 eV. Its Fermi level lies about 0.3 eV above a gap of about 1.8 eV, with 12 electrons between them for every 92 atoms, and less than 0.1 eV below a gap of about 0.6 eV, with 2 holes between them for every 92 atoms.", "The crystal comes out as a metal with its U, which suits insulators: a U favours moments, and an order of charges or orbitals that would open a gap can be missed."]}, "run_times": {"relaxation_and_ground_state": ["The learned potential PET-OMat, first guess at the structure, which DFT may not use (46 atoms): 9 s on 4 vCPUs (Intel Xeon).", "r²SCAN+U single point, 29 runs: from 19 s (46 atoms, 32 k-points, light settings) to 3.8 min (46 atoms, 32 k-points, spin-polarised, light settings) on 16 vCPUs (AMD EPYC), summing to 39 min.", "r²SCAN+U search for the lowest filling of the orbitals, 2 runs (46 atoms, 4 k-points, spin-polarised, light settings): 8.1 to 8.2 min each on 16 vCPUs (AMD EPYC).", "r²SCAN+U search for the lowest filling of the orbitals (92 atoms, 2 k-points, spin-polarised, light settings): 7.8 min on 4 vCPUs (AMD EPYC).", "r²SCAN+U relaxation, 7 runs (spin-polarised): from 2.0 min (46 atoms, 24 k-points, 9 steps) to 57 min (92 atoms, 72 k-points, 14 steps) on 16 vCPUs (AMD EPYC), summing to 1.9 h.", "r²SCAN+U single point, 54 runs (spin-polarised, light settings): from 95 s to 18 min (both of those: 46 atoms, 32 k-points) on 16 vCPUs (AMD EPYC), summing to 3.8 h.", "r²SCAN+U single point, 4 runs (spin-polarised, light settings): from 4.2 min (92 atoms, 16 k-points) to 10 min (46 atoms, 32 k-points) on 32 vCPUs, summing to 27 min.", "r²SCAN+U single point, with its SCF unconverged, 2 runs (46 atoms, 32 k-points, spin-polarised, light settings): 7.5 to 8.1 min each on 16 vCPUs (AMD EPYC).", "r²SCAN+U single point with band energies, 2 runs (92 atoms, 72 k-points, spin-polarised): 4.5 min (bands at 25 k-points) and 6.9 min (bands at 55 k-points) on 16 vCPUs (AMD EPYC).", "Together these used 128 vCPU-hours."]}}